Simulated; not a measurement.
{"material": "amorphous SiO₂/largely crystalline HfO₂ with an oxide layer of 75% Ba and 25% Dy", "family": "dipole layers between amorphous silica and largely crystalline hafnia", "design": {"dopant": "Ba", "codopant": "Dy", "share": 25}, "added_cations_1e14_per_cm2": {"Ba": 5.44, "Dy": 1.81}, "method": "Learned potentials made this structure. NEP89 quenched the two films, and PET-MAD relaxed them, and then, with every mass set to 25 u, melted the middle of the stack at 5000 K, held it at 3200 K for 4.5 ps, cooled it to 1400 K in 9 ps and then to 100 K, and relaxed it. r²SCAN in our DFT code at 500 eV (PAW, Γ point, dipole correction) then relaxed it for up to 12 steps, towards 0.12 eV/Å. Atoms tagged 0 stayed where the potentials put them, and those tagged 2 moved as one body. The undoped stacks' and crystalline oxides' values were calculated beforehand in our DFT code, with the same PAW files. A threshold shift is the vacuum step of a blank, which is the same stack with a layer of HfO₂, less this stack's. The learned potential is poor for open 4f shells, so it melted Y in place of Dy, and only the DFT relaxation tells the two apart. There Dy is trivalent, with its 4f electrons held in the core, so their levels are left out of the gap.", "check_against_measurements": "This method missed its check: for six elements, differences between mean shifts were 0.32 V off, where 0.25 was allowed and predicting no change gives 0.44. That supports a large change's direction, and not its size. The other quantities are unchecked. No measured shift was compared for Ba. Measured with Dy alone, in other stacks: about −0.25 V from a 1 nm cap, of which an unknown share reached the interface (Van Elshocht et al., Journal of Vacuum Science and Technology B 27, 209, 2009).", "limits": "There is no silicon channel, gate metal or fixed charge, and the layer was put at the interface by hand. The potentials have no explicit long-range electrostatics. PET-MAD's energies favour large dipoles more than r²SCAN's do, so it probably exaggerates differences between layers. The slab's free faces can set its gap. The melt's height is fixed by an assumed volume for each oxide, which the added thickness mostly repeats.", "note": "This is one small glass. Its step scatters from glass to glass by 0.6 to 1.2 V, depending on the layer, so only the mean of many is a prediction. A state's shares are as our DFT code divides it among the atoms, and another division would give other shares.", "caution": "Some of these results are doubtful; see the notes after them.", "zero_of_the_shifts": "The blank only adds HfO₂ to HfO₂, which should shift nothing, yet its vacuum step lies 0.26 ± 0.05 V from that of the stack with no layer, for an unknown cause. So the zero of these shifts is unsure by about that much, and those from the blank were mostly more negative than the measured ones.", "threshold_shift_of_all_cells_V": {"mean": -1.202, "standard_error": 0.08, "cells": 128, "mean_from_the_stack_with_no_layer": -0.937}, "r2SCAN": {"vacuum_step_hafnia_less_silica_eV": -0.172, "slab_gap_eV": 3.607, "highest_filled_state_shares": {"O": 0.96, "Si": 0.0, "Hf": 0.04, "Ba": 0.0, "Dy": 0.0}, "lowest_empty_state_shares": {"O": 0.45, "Si": 0.03, "Hf": 0.01, "Ba": 0.22, "Dy": 0.29}, "threshold_shift_V": -0.855, "largest_force_left_eV_per_angstrom": 0.089, "dopants": {"Ba": {"effective_coordination_number": 5.88, "oxygen_bond_angstrom": 2.712, "share_of_its_oxygens_on_Si": 0.61, "share_of_its_oxygens_on_Hf": 0.5}, "Dy": {"effective_coordination_number": 5.21, "oxygen_bond_angstrom": 2.239, "share_of_its_oxygens_on_Si": 0.64, "share_of_its_oxygens_on_Hf": 0.45}}, "Si_O_Si_bridges": 42, "oxygens_on_one_Si": 12, "O_O_bonds": 0}, "structure_from_the_learned_potentials": {"cell_angstrom": [10.5, 10.5, 30.0], "elements": "O Si O Si O O O O O O Si O Si O O O O Si O Si O O O Si O O Si O O O O Si Si Si O O Si O Si O O O O O O O Si Si Si O Si O Si Si O Si O O O O Si O Si Si O O O O O O Si O O Hf O O O O O O O Hf O O Hf O O Hf Hf Hf Hf O O O O O Hf O O O O O Hf O Hf Hf Hf O Hf O Hf Hf O O O Hf O Hf Hf O O O O Hf O O O O O O Hf O O Hf O O Hf O O Hf Hf O O O O O O O Ba Dy Ba O O Ba O Ba Ba Dy Ba O O", "tags": "10001100010110110101101110011001111100011100111000100111100001000000010011211212221112221112221121211221212112211211211221221222211222112112221111111111111111111", "positions_angstrom": [[0.983, 3.811, 9.917], [8.499, 0.38, 6.652], [6.005, 5.307, 8.244], [9.253, 5.872, 7.187], [4.289, 10.312, 11.441], [6.941, 3.51, 10.13], [2.183, 1.842, 8.432], [8.112, 10.235, 8.095], [0.698, 2.908, 6.512], [4.039, 7.89, 12.453], [9.8, 2.844, 7.359], [8.646, 7.948, 10.817], [0.995, 2.218, 9.506], [5.594, 0.103, 7.625], [2.539, 5.516, 11.148], [9.0, 2.897, 11.918], [1.512, 9.627, 8.101], [7.033, 8.356, 10.87], [10.091, 1.973, 8.696], [9.276, 6.62, 10.028], [4.438, 4.194, 10.016], [7.318, 10.379, 5.64], [6.385, 0.834, 10.08], [3.766, 4.503, 11.455], [6.932, 9.621, 11.914], [7.854, 5.862, 6.354], [1.434, 7.113, 6.338], [1.64, 9.081, 16.287], [2.871, 8.452, 10.068], [1.994, 0.681, 6.072], [9.397, 4.352, 7.725], [3.25, 8.981, 11.563], [10.108, 3.318, 13.132], [1.026, 5.042, 10.974], [2.0, 9.609, 12.353], [6.312, 7.084, 11.512], [5.011, 2.874, 6.437], [5.503, 6.865, 6.137], [4.252, 7.87, 6.144], [6.474, 8.85, 9.456], [5.926, 6.863, 14.139], [1.097, 1.269, 10.778], [9.069, 6.907, 8.45], [4.816, 9.271, 5.429], [0.308, 6.441, 10.494], [4.67, 5.304, 12.509], [7.869, 4.019, 11.362], [2.5, 8.381, 8.493], [2.096, 2.129, 6.828], [8.59, 2.023, 6.629], [5.216, 6.794, 12.718], [5.71, 4.23, 5.856], [5.738, 3.947, 9.12], [0.389, 8.167, 15.712], [8.607, 5.303, 10.633], [5.859, 0.398, 11.586], [0.514, 1.977, 13.43], [1.685, 7.072, 7.957], [0.053, 6.23, 6.219], [9.991, 10.393, 6.346], [1.025, 9.971, 6.571], [3.312, 3.16, 12.162], [6.66, 10.376, 8.807], [6.28, 5.552, 6.643], [3.852, 8.416, 7.611], [5.303, 1.534, 5.555], [3.381, 3.003, 6.403], [5.571, 2.79, 7.981], [1.128, 8.597, 5.743], [0.395, 4.577, 12.406], [5.718, 0.02, 6.002], [2.946, 6.941, 5.652], [10.305, 7.777, 17.245], [5.965, 6.476, 16.226], [6.376, 9.222, 22.752], [4.6, 5.218, 20.921], [7.572, 1.06, 16.344], [6.374, 3.976, 22.753], [3.026, 5.263, 18.789], [8.127, 3.649, 24.564], [8.126, 8.901, 24.565], [4.624, 5.09, 23.046], [9.48, 3.86, 14.521], [5.628, 8.333, 16.533], [1.09, 9.073, 18.428], [9.875, 9.224, 22.748], [1.133, 1.207, 24.511], [8.125, 10.338, 23.038], [1.369, 4.061, 19.214], [2.923, 0.927, 20.315], [8.556, 3.758, 19.421], [9.878, 1.249, 22.557], [4.627, 1.207, 24.511], [2.872, 3.977, 22.754], [5.03, 2.288, 17.495], [2.548, 7.967, 19.145], [4.626, 10.337, 23.039], [1.141, 0.206, 20.913], [1.123, 3.647, 24.571], [10.085, 0.097, 18.451], [8.149, 10.141, 20.966], [6.375, 6.5, 22.562], [2.875, 7.753, 24.143], [8.06, 1.83, 19.68], [2.875, 2.5, 24.138], [6.857, 1.736, 18.01], [9.876, 2.503, 24.139], [1.208, 5.567, 20.792], [9.651, 6.758, 20.446], [1.121, 8.9, 24.565], [1.125, 5.088, 23.046], [9.723, 0.784, 20.286], [9.849, 5.406, 18.925], [2.878, 1.254, 22.551], [0.002, 8.372, 19.984], [3.123, 6.596, 20.374], [4.621, 3.647, 24.567], [6.307, 6.076, 20.237], [4.707, 4.209, 18.181], [9.878, 3.972, 22.752], [8.118, 1.21, 24.509], [10.38, 2.801, 19.946], [1.131, 6.46, 24.515], [1.124, 10.34, 23.038], [7.712, 7.63, 20.011], [2.88, 6.503, 22.559], [2.874, 9.228, 22.756], [9.875, 6.499, 22.561], [8.127, 6.459, 24.517], [0.9, 3.844, 17.326], [6.328, 9.345, 20.38], [6.374, 1.25, 22.553], [4.626, 8.897, 24.565], [6.376, 7.751, 24.143], [2.883, 2.773, 19.621], [6.354, 10.344, 18.671], [9.876, 7.756, 24.14], [5.05, 7.727, 20.42], [2.472, 0.121, 18.572], [6.373, 2.502, 24.136], [8.127, 5.089, 23.044], [4.626, 6.457, 24.521], [8.13, 5.194, 20.908], [4.631, 10.453, 20.89], [9.879, 9.096, 14.807], [4.926, 4.717, 16.26], [7.233, 4.564, 12.696], [5.739, 6.077, 18.294], [6.419, 3.096, 14.592], [9.9, 5.341, 16.632], [8.038, 9.047, 17.076], [6.433, 3.872, 19.267], [7.917, 6.272, 16.085], [10.232, 1.716, 16.32], [0.423, 6.675, 15.07], [9.852, 10.268, 12.366], [8.689, 6.51, 13.576], [2.455, 1.323, 12.392], [4.068, 10.138, 16.71], [5.902, 1.476, 12.707], [8.425, 3.435, 17.478]]}, "structure_after_r2SCAN": {"cell_angstrom": [10.5, 10.5, 30.0], "elements": "O Si O Si O O O O O O Si O Si O O O O Si O Si O O O Si O O Si O O O O Si Si Si O O Si O Si O O O O O O O Si Si Si O Si O Si Si O Si O O O O Si O Si Si O O O O O O Si O O Hf O O O O O O O Hf O O Hf O O Hf Hf Hf Hf O O O O O Hf O O O O O Hf O Hf Hf Hf O Hf O Hf Hf O O O Hf O Hf Hf O O O O Hf O O O O O O Hf O O Hf O O Hf O O Hf Hf O O O O O O O Ba Dy Ba O O Ba O Ba Ba Dy Ba O O", "tags": "10001100010110110101101110011001111100011100111000100111100001000000010011211212221112221112221121211221212112211211211221221222211222112112221111111111111111111", "positions_angstrom": [[0.998, 3.845, 9.82], [8.499, 0.38, 6.652], [6.005, 5.307, 8.244], [9.253, 5.872, 7.187], [4.247, 10.253, 11.39], [6.962, 3.484, 10.08], [2.183, 1.842, 8.432], [8.112, 10.235, 8.095], [0.698, 2.908, 6.512], [3.985, 7.834, 12.415], [9.8, 2.844, 7.359], [8.6, 7.92, 10.792], [1.0, 2.238, 9.496], [5.594, 0.103, 7.625], [2.566, 5.511, 11.085], [9.008, 2.899, 11.862], [1.512, 9.627, 8.101], [6.976, 8.299, 10.806], [10.091, 1.973, 8.696], [9.286, 6.62, 10.017], [4.444, 4.18, 10.003], [7.318, 10.379, 5.64], [6.381, 0.795, 10.11], [3.749, 4.46, 11.434], [6.857, 9.526, 11.888], [7.854, 5.862, 6.354], [1.434, 7.113, 6.338], [1.643, 9.338, 15.917], [2.85, 8.407, 10.054], [1.994, 0.681, 6.072], [9.397, 4.352, 7.725], [3.2, 8.944, 11.55], [10.115, 3.374, 13.054], [1.053, 5.065, 10.893], [1.95, 9.584, 12.314], [6.209, 7.012, 11.346], [5.011, 2.874, 6.437], [5.503, 6.865, 6.137], [4.252, 7.87, 6.144], [6.467, 8.831, 9.388], [5.965, 6.901, 13.993], [1.087, 1.304, 10.774], [9.069, 6.907, 8.45], [4.816, 9.271, 5.429], [0.328, 6.47, 10.443], [4.643, 5.247, 12.507], [7.883, 4.015, 11.304], [2.5, 8.381, 8.493], [2.096, 2.129, 6.828], [8.59, 2.023, 6.629], [5.184, 6.754, 12.626], [5.71, 4.23, 5.856], [5.738, 3.947, 9.12], [0.418, 8.352, 15.409], [8.644, 5.275, 10.566], [5.8, 0.319, 11.598], [0.492, 2.027, 13.4], [1.685, 7.072, 7.957], [0.053, 6.23, 6.219], [9.991, 10.393, 6.346], [1.025, 9.971, 6.571], [3.274, 3.097, 12.077], [6.66, 10.376, 8.807], [6.28, 5.552, 6.643], [3.852, 8.416, 7.611], [5.303, 1.534, 5.555], [3.381, 3.003, 6.403], [5.571, 2.79, 7.981], [1.128, 8.597, 5.743], [0.426, 4.582, 12.302], [5.718, 0.02, 6.002], [2.946, 6.941, 5.652], [10.384, 7.964, 16.96], [6.006, 6.576, 16.08], [6.406, 9.484, 22.414], [4.624, 5.449, 20.567], [7.589, 1.318, 16.105], [6.403, 4.237, 22.416], [3.025, 5.55, 18.484], [8.156, 3.911, 24.226], [8.155, 9.162, 24.227], [4.653, 5.351, 22.709], [9.505, 4.007, 14.396], [5.696, 8.437, 16.366], [1.158, 9.296, 18.1], [9.904, 9.485, 22.411], [1.162, 1.469, 24.174], [8.154, 10.6, 22.701], [1.4, 4.334, 18.902], [2.974, 1.2, 19.967], [8.593, 3.958, 19.086], [9.907, 1.51, 22.22], [4.656, 1.469, 24.173], [2.902, 4.238, 22.416], [4.961, 2.38, 17.192], [2.697, 8.259, 18.757], [4.656, 10.599, 22.702], [1.21, 0.447, 20.58], [1.153, 3.909, 24.234], [10.124, 0.243, 18.168], [8.187, 10.39, 20.64], [6.405, 6.761, 22.224], [2.904, 8.015, 23.806], [8.172, 2.014, 19.305], [2.904, 2.762, 23.801], [6.804, 1.917, 17.783], [9.905, 2.764, 23.802], [1.236, 5.824, 20.49], [9.708, 6.978, 20.125], [1.15, 9.162, 24.228], [1.154, 5.349, 22.708], [9.794, 1.0, 19.982], [9.945, 5.597, 18.638], [2.907, 1.515, 22.214], [0.145, 8.539, 19.68], [3.149, 6.867, 20.03], [4.65, 3.909, 24.23], [6.335, 6.382, 19.995], [4.656, 4.284, 18.014], [9.908, 4.234, 22.415], [8.148, 1.472, 24.171], [10.454, 3.0, 19.586], [1.161, 6.721, 24.178], [1.153, 10.601, 22.701], [7.763, 7.894, 19.686], [2.909, 6.765, 22.222], [2.903, 9.489, 22.419], [9.904, 6.761, 22.224], [8.156, 6.721, 24.179], [1.004, 4.07, 17.02], [6.37, 9.589, 20.088], [6.403, 1.511, 22.215], [4.656, 9.158, 24.227], [6.406, 8.013, 23.806], [3.01, 3.069, 19.25], [6.351, 10.531, 18.363], [9.905, 8.017, 23.803], [5.078, 7.99, 20.142], [2.486, 0.411, 18.232], [6.403, 2.764, 23.799], [8.156, 5.351, 22.706], [4.655, 6.718, 24.183], [8.14, 5.416, 20.552], [4.652, 10.717, 20.542], [9.809, 9.224, 14.549], [4.921, 4.836, 16.1], [7.22, 4.586, 12.604], [5.803, 6.159, 18.105], [6.338, 3.185, 14.522], [9.965, 5.534, 16.369], [8.09, 9.246, 16.785], [6.442, 3.806, 18.893], [7.961, 6.47, 15.903], [10.269, 1.948, 16.181], [0.468, 6.865, 14.77], [9.722, 10.362, 12.243], [8.679, 6.591, 13.437], [2.374, 1.283, 12.438], [4.16, 10.267, 16.464], [5.813, 1.345, 12.773], [8.528, 3.762, 17.16]]}, "notes_on_the_results": {"known_limit": "Where our DFT code holds a lanthanide's 4f shell in the core, it uses pslibrary's PAW files with an added f projector. That projector was set by agreement with VASP, so a repeat in VASP isn't wholly independent. "}, "run_times": ["melt and quench of 2 cells with the learned potential PET-MAD, 64 runs (161 atoms): 2,192 to 5,043 s each on 4 vCPUs (AMD EPYC, Intel Xeon).", "r²SCAN relaxation in our DFT code, 128 runs (161 atoms): 113 to 1,314 s each on 16 vCPUs (AMD EPYC, Intel Xeon).", "HSE06 single point in our DFT code, 4 runs (161 atoms): 537 to 1,134 s each on 16 vCPUs (AMD EPYC, Intel Xeon)."]}